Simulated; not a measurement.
{"series": "Atoms on an inner site of S, in monolayer TiS₃", "what_changes": "what is put in", "about": "These values are gathered from the members' own records, and the series may have further members that aren't given here. A pair of members is compared in the methods that have both. The methods disagree on it if two put it in opposite orders, each by more than any stated margin, and it's otherwise too close to tell if one is within that margin. Signs are counted likewise. A percentage is null where the mean size is within the margin. Agreement between methods doesn't show that they're right.", "quantities": [{"quantity": "the neutral defect's formation energy, with every element from its own phase, in eV", "methods_and_checks": ["Plane-wave DFT, of single defects or pairs in free-standing monolayers, in cells of 72 to 252 sites at Γ, with no spin–orbit coupling. Each charge's lowest shape and spin was searched for, and charged cells are corrected to a lone defect. HSE06, r²SCAN+rVV10 and rev-vdW-DF2 are relaxed on their own lattices. The screened hybrid, whose exact exchange follows the sheet's screening, is a single point on HSE06's structure. X_Y is X on a site of Y, v a vacancy, ad an adatom and i an interstitial. The levels missed their lab check, by about 15% of the gap against 12 that were measured on substrates, and ordered those no better than chance. HSE06's type of doping was right in 24 of 26 cases. No formation energy was checked against a measurement."], "members": [{"member": "v_S(inner)", "note": "A carrier spreads over the cell, so this value depends on the cell's size. In r²SCAN+rVV10 it moves by +0.27 eV from Γ to the zone's boundary. At the charge 0, r²SCAN+rVV10 has another shape or spin than HSE06, and rev-vdW-DF2 starts from that. At the charge 0 the same atoms were 2.5 eV lower as another defect, in HSE06, which isn't counted.", "HSE06": 2.7, "r²SCAN+rVV10": 2.61}, {"member": "H_S(inner)", "note": "A carrier spreads over the cell, so this value depends on the cell's size. In r²SCAN+rVV10 it moves by +0.28 eV from Γ to the zone's boundary.", "HSE06": 2.05, "r²SCAN+rVV10": 1.97}, {"member": "C_S(inner)", "note": "At the charge 0 the same atoms were 0.5 eV lower as another defect, in HSE06, which isn't counted.", "HSE06": 4.71, "r²SCAN+rVV10": 4.73}, {"member": "N_S(inner)", "HSE06": 2.64, "r²SCAN+rVV10": 2.39}, {"member": "O_S(inner)", "HSE06": -1.42, "r²SCAN+rVV10": -1.57}, {"member": "F_S(inner)", "note": "A carrier spreads over the cell, so this value depends on the cell's size. In r²SCAN+rVV10 it moves by +0.27 eV from Γ to the zone's boundary.", "HSE06": -2.16, "r²SCAN+rVV10": -2.55}, {"member": "P_S(inner)", "HSE06": 2.27, "r²SCAN+rVV10": 2.28}, {"member": "Cl_S(inner)", "note": "The defect overlaps its images, so this value depends on the cell's size. In r²SCAN+rVV10 it moves by +0.22 eV from Γ to the zone's boundary. In r²SCAN+rVV10 and rev-vdW-DF2 a carrier spreads over the cell, unlike in HSE06.", "HSE06": -0.04, "r²SCAN+rVV10": -0.58}, {"member": "Ti_S(inner)", "note": "A carrier spreads over the cell, so this value depends on the cell's size. In r²SCAN+rVV10 it moves by +0.34 eV from Γ to the zone's boundary. At the charge 0 the same atoms were 2.0 eV lower as another defect, in HSE06, which isn't counted.", "HSE06": 1.67, "r²SCAN+rVV10": 1.63}, {"member": "Se_S(inner)", "HSE06": 0.34, "r²SCAN+rVV10": 0.41}, {"member": "Te_S(inner)", "HSE06": 1.45, "r²SCAN+rVV10": 1.6}]}, {"quantity": "the (+1/0) level, in eV above the middle of each method's own gap", "methods_and_checks": ["Plane-wave DFT, of single defects or pairs in free-standing monolayers, in cells of 72 to 252 sites at Γ, with no spin–orbit coupling. Each charge's lowest shape and spin was searched for, and charged cells are corrected to a lone defect. HSE06, r²SCAN+rVV10 and rev-vdW-DF2 are relaxed on their own lattices. The screened hybrid, whose exact exchange follows the sheet's screening, is a single point on HSE06's structure. X_Y is X on a site of Y, v a vacancy, ad an adatom and i an interstitial. The levels missed their lab check, by about 15% of the gap against 12 that were measured on substrates, and ordered those no better than chance. HSE06's type of doping was right in 24 of 26 cases. No formation energy was checked against a measurement."], "members": [{"member": "v_S(inner)", "note": "HSE06's gap is 1.09 eV. A carrier spreads over the cell, so this is a shallow, band-like level whose depth is mostly set by the cell's size, above all in the screened hybrid. In r²SCAN+rVV10 it moves by +0.20 eV from Γ to the zone's boundary. At the charge 0, r²SCAN+rVV10 has another shape or spin than HSE06, and rev-vdW-DF2 starts from that. At the charge 0 the same atoms were 2.5 eV lower as another defect, in HSE06, which isn't counted.", "HSE06": 0.25, "screened hybrid": 0.15, "r²SCAN+rVV10": -0.01}, {"member": "H_S(inner)", "note": "HSE06's gap is 1.09 eV. A carrier spreads over the cell, so this is a shallow, band-like level whose depth is mostly set by the cell's size, above all in the screened hybrid. In r²SCAN+rVV10 it moves by +0.23 eV from Γ to the zone's boundary.", "HSE06": 0.23, "screened hybrid": 0.14, "r²SCAN+rVV10": -0.01}, {"member": "C_S(inner)", "note": "HSE06's gap is 1.09 eV. The defect overlaps its images, so this value depends on the cell's size. In r²SCAN+rVV10 it moves by -0.17 eV from Γ to the zone's boundary. At the charge 0 the same atoms were 0.5 eV lower as another defect, in HSE06, which isn't counted.", "HSE06": -0.21, "screened hybrid": -0.29, "r²SCAN+rVV10": -0.16}, {"member": "N_S(inner)", "note": "HSE06's gap is 1.09 eV. At the charge +1, r²SCAN+rVV10 has another shape or spin than HSE06, and rev-vdW-DF2 starts from that.", "HSE06": -0.42, "screened hybrid": -0.55, "r²SCAN+rVV10": -0.61}, {"member": "O_S(inner)", "note": "No such level was found in or near the gap."}, {"member": "F_S(inner)", "note": "HSE06's gap is 1.09 eV. A carrier spreads over the cell, so this is a shallow, band-like level whose depth is mostly set by the cell's size, above all in the screened hybrid. In r²SCAN+rVV10 it moves by +0.23 eV from Γ to the zone's boundary.", "HSE06": 0.23, "screened hybrid": 0.13, "r²SCAN+rVV10": -0.02}, {"member": "P_S(inner)", "note": "HSE06's gap is 1.09 eV.", "HSE06": -0.14, "screened hybrid": -0.19, "r²SCAN+rVV10": -0.2}, {"member": "Cl_S(inner)", "note": "HSE06's gap is 1.09 eV. The defect overlaps its images, so this value depends on the cell's size. In r²SCAN+rVV10 it moves by +0.20 eV from Γ to the zone's boundary. In r²SCAN+rVV10, rev-vdW-DF2 and r²SCAN+rVV10 with spin–orbit coupling a carrier spreads over the cell, unlike in HSE06.", "HSE06": 0.17, "screened hybrid": 0.08, "r²SCAN+rVV10": -0.06}, {"member": "Ti_S(inner)", "note": "HSE06's gap is 1.09 eV. A carrier spreads over the cell, so this is a shallow, band-like level whose depth is mostly set by the cell's size, above all in the screened hybrid. In r²SCAN+rVV10 it moves by +0.17 eV from Γ to the zone's boundary. At the charge 0 the same atoms were 2.0 eV lower as another defect, in HSE06, which isn't counted.", "HSE06": 0.25, "screened hybrid": 0.15, "r²SCAN+rVV10": -0.01}, {"member": "Se_S(inner)", "note": "No such level was found in or near the gap."}, {"member": "Te_S(inner)", "note": "No such level was found in or near the gap."}]}, {"quantity": "the (0/-1) level, in eV above the middle of each method's own gap", "methods_and_checks": ["Plane-wave DFT, of single defects or pairs in free-standing monolayers, in cells of 72 to 252 sites at Γ, with no spin–orbit coupling. Each charge's lowest shape and spin was searched for, and charged cells are corrected to a lone defect. HSE06, r²SCAN+rVV10 and rev-vdW-DF2 are relaxed on their own lattices. The screened hybrid, whose exact exchange follows the sheet's screening, is a single point on HSE06's structure. X_Y is X on a site of Y, v a vacancy, ad an adatom and i an interstitial. The levels missed their lab check, by about 15% of the gap against 12 that were measured on substrates, and ordered those no better than chance. HSE06's type of doping was right in 24 of 26 cases. No formation energy was checked against a measurement."], "members": [{"member": "v_S(inner)", "note": "No such level was found in or near the gap."}, {"member": "H_S(inner)", "note": "No such level was found in or near the gap."}, {"member": "C_S(inner)", "note": "No such level was found in or near the gap."}, {"member": "N_S(inner)", "note": "HSE06's gap is 1.09 eV. At the charge -1, r²SCAN+rVV10 has another shape or spin than HSE06, and rev-vdW-DF2 starts from that.", "HSE06": 0.1, "screened hybrid": 0.15, "r²SCAN+rVV10": 0.21}, {"member": "O_S(inner)", "note": "No such level was found in or near the gap."}, {"member": "F_S(inner)", "note": "No such level was found in or near the gap."}, {"member": "P_S(inner)", "note": "HSE06's gap is 1.09 eV.", "HSE06": 0.12, "screened hybrid": 0.14, "r²SCAN+rVV10": 0.22}, {"member": "Cl_S(inner)", "note": "No such level was found in or near the gap."}, {"member": "Ti_S(inner)", "note": "No such level was found in or near the gap."}, {"member": "Se_S(inner)", "note": "No such level was found in or near the gap."}, {"member": "Te_S(inner)", "note": "No such level was found in or near the gap."}]}]}